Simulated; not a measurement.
{"formula": "CaLaSi", "space_group": "Pnma", "property": "relaxed structure and formation energy", "method": {"name": "r²SCAN", "program": "dft", "known_error": "On alloys and other crystals with few anions or none in our tests, it missed measured formation enthalpies by 0.05 eV per atom and volumes by 1.5% on average. Its competing phases and elements may have used any of our builds. Put on one zero, their energies agreed within 0.13 meV per atom in nine of ten, but about one magnetic run in fifty ended in another state."}, "notes": ["A learned potential took the relaxation's first steps, and DFT finished it. No distortion of lower symmetry was looked for, except any that an order of spins or orbitals brings, so the crystal may be unstable against one.", "The hull is built from a list of measured and predicted phases of these elements, in the same method. Most of those were relaxed by a learned potential and then loosely by DFT, which in a few left the potential's cell as it was.", "The states at the Fermi level are averaged over about 0.1 eV.", "The formation energy is relative to fcc Ca, double hcp La and diamond Si.", "Our list of phases has no other structure of this formula, so none was compared.", "r²SCAN can give a metal moments that are too large, or that the real one lacks, and can choose the wrong order."], "values": {"formation_energy_eV_per_atom": -0.57, "energy_above_hull_meV_per_atom": 56, "cohesive_energy_eV_per_atom": 4.13, "band_gap_eV": 0.0, "states_at_fermi_level_per_eV_per_atom": 0.28, "unenhanced_sommerfeld_coefficient_mJ_per_K2_per_mol_of_atoms": 0.66, "density_g_per_cm3": 3.98, "volume_Å3_per_atom": 28.83, "magnetic_order": "ferromagnetic", "kind_of_order_is_decided_in_this_method": true, "net_moment_μB_per_formula_unit": 0.99, "dimensions_of_bonding": 3, "is_polar": false, "nearest_neighbours_Å": {"Ca–Si": 3.02, "La–Si": 3.29}, "neighbours": {"Ca": "4 Si (2 at 3.02, 1 at 3.04 and 1 at 3.14 Å), 2 Ca at 3.46 Å and 6 La at 3.60 to 3.86 Å", "La": "5 Si (2 at 3.29, 1 at 3.35 and 2 at 3.43 Å), 6 Ca at 3.60 to 3.86 Å and 2 La at 3.90 Å", "Si": "4 Ca (2 at 3.02, 1 at 3.04 and 1 at 3.14 Å) and 5 La (2 at 3.29, 1 at 3.35 and 2 at 3.43 Å)"}, "lowest_mixture_of_other_formulas": [{"formula": "CaLa2Si2", "space_group": "P4/mbm", "share_of_atoms": 0.833, "formation_energy_eV_per_atom": -0.751, "structure_is_by_analogy": true}, {"formula": "Ca", "share_of_atoms": 0.167}], "energy_above_that_mixture_meV_per_atom": 56}, "structure": {"cell": {"a": 8.036, "b": 4.565, "c": 9.43}, "sites": [["Ca", "4c", 0.1439, 0.25, 0.0637], ["La", "4c", 0.0305, 0.25, 0.6655], ["Si", "4c", 0.2608, 0.25, 0.3698]], "relaxed_in": "r²SCAN", "before_relaxation": {"source": "a calculated one from the Alexandria database", "space_group": "Pnma", "cell": {"a": 7.983, "b": 4.577, "c": 9.383}, "sites": [["Ca", "4c", 0.144, 0.25, 0.0643], ["La", "4c", 0.0303, 0.25, 0.6672], ["Si", "4c", 0.2563, 0.25, 0.3721]]}}, "notes_on_the_results": {"notes": ["It has no gap, as the valence and conduction bands overlap, by at least 0.39 eV."]}, "run_times": {"relaxation_and_ground_state": ["The learned potential PET-MAD, first guess at the structure, which DFT may not use (12 atoms): 17 s on 4 vCPUs (AMD EPYC).", "r²SCAN single point, 2 runs (12 atoms): 20 s (45 k-points, spin-polarised) and 21 s (144 k-points, light settings) on 4 vCPUs (Intel Xeon).", "r²SCAN single point, 13 runs (spin-polarised): from 11 s (12 atoms, 160 k-points, light settings) to 39 s (12 atoms, 144 k-points, light settings) on 16 vCPUs, summing to 4.7 min.", "r²SCAN relaxation, 4 runs (spin-polarised): from 24 s (12 atoms, 108 k-points, 7 steps) to 97 s (24 atoms, 56 k-points, 5 steps) on 16 vCPUs, summing to 3.4 min.", "r²SCAN single point with band energies, 3 runs (12 atoms, 256 k-points, spin-polarised): from 33 s (bands at 14 k-points) to 59 s (bands at 137 k-points) on 16 vCPUs (Intel Xeon), summing to 2.1 min.", "Together these used 2.8 vCPU-hours."]}}